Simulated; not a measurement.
{"formula": "NaCoNiAs2", "space_group": "I-4m2", "property": "magnetic ground state among collinear orders", "method": {"name": "r²SCAN", "program": "dft", "known_error": "On metals of V to Ni other than oxides and halides in our tests, it told rightly whether a magnet has a net moment or is an antiferromagnet in 82 of 96, made strong magnets' net moments 14% too large on average, and gave moments to 13 of 22 that have no magnetic order. Its competing phases and elements may have used any of our builds. Put on one zero, their energies agreed within 0.13 meV per atom in nine of ten, but about one magnetic run in fifty ended in another state."}, "notes": ["The moments are spins alone, and a site's is that within a sphere whose radius is about 0.4 of its atom's shortest bond.", "r²SCAN puts the magnetic metals Cr, Fe and Co too low in energy beside many of their compounds, so one that has been made can seem unstable, most of all where that element is among its competing phases.", "Plain r²SCAN's moments in the antiferromagnetic metals that we tested were about right where the measured ones are large, but 1 to 2 μB too high where those are about 2 μB or less. Plain r²SCAN also gives moments, small or large, to many metals that have no magnetic order."], "caution": "Some of these results are doubtful; see the notes after them.", "structure": {"cell": {"a": 3.948, "c": 10.383}, "sites": [["Na", "2a", 0, 0, 0], ["Co", "2c", 0, 0.5, 0.25], ["Ni", "2d", 0, 0.5, 0.75], ["As", "4e", 0, 0, 0.3688]], "relaxed_in": "r²SCAN", "starting_structure": "a calculated one from the Alexandria database"}, "values": {"magnetic_order": "antiferromagnetic", "kind_of_order_is_decided_in_this_method": false, "net_moment_μB_per_formula_unit": 0.0, "site_moments_μB": {"Co": [1.38, -1.38]}, "list_of_orders": [{"order": "the ground state's order (spins opposed in all of the Co–Co pairs at 3.94 Å and half at 5.88 Å)", "energy_meV_per_magnetic_atom": -2.9}, {"order": "parallel spins", "energy_meV_per_magnetic_atom": 0}, {"order": "spins opposed in none of the Co–Co pairs at 3.94 Å and all at 5.88 Å", "energy_meV_per_magnetic_atom": 11.7}, {"order": "spins opposed in half of the Co–Co pairs at 3.94 Å and 1/4 at 5.88 Å", "energy_meV_per_magnetic_atom": 32}]}, "ground_state": {"method": "r²SCAN", "program": "dft", "energy_above_hull_meV_per_atom": 2}, "notes_on_the_results": {"notes": ["By their coarse meshes of k-points, the list's energies can be several meV off.", "The magnetic order is undecided, since the lowest states are too close to rank with confidence. One of them has a net moment of 1.5 μB per formula unit, and the values are for another. Spins are opposed in all of the Co–Co pairs at 3.95 Å and in none at 5.58 Å. The spins form alternating (110) layers, 2.8 Å apart.", "This is the lowest state found from six collinear starts. The list's distances and energies, per Co, are from rougher runs with fewer k-points, on the structure relaxed from parallel spins. With the two compared states relaxed and with the full k-points, this state lies 2.6 meV per Co below parallel spins. The list leaves out further states, from +73 up."]}}